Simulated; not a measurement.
{"formula": "CaCuCrS3", "space_group": "P2_1/m", "property": "surface energy and band edges", "of": {"face": "(1 0 0)", "termination": "Cu, with S at 0.21 Å beneath it as cut"}, "method": {"name": "r²SCAN on a slab, with HSE06 for the band edges that are marked so", "program": "dft", "known_error": "Magnets with a gap are untested, and on ten faces of other crystals ionisation energies were on average 0.8 eV too low in r²SCAN and 0.4 eV off in HSE06, and up to 1.7 and 1.1 too low."}, "notes": ["The slab was started in the crystal's magnetic order, and no other was tried at the face.", "The moments are sizes, for each element's outermost atoms, however deep those lie. Each is within a sphere whose radius is about 0.4 of its atom's shortest bond, so a change in that bond at the face changes the value by that alone.", "The slab's atoms weren't shaken in DFT, so any distortion that orders the orbitals at the face may have been missed. In our tests with a U on six faces whose ions have a choice of orbitals, shaking lowered two surface energies, by 12 and 23%.", "The slab is bare and stoichiometric. A learned potential (PET-OMat) chose its cut and starting positions, from which r²SCAN relaxed it, with its middle held. A reconstruction may have been missed.", "The remaining notes are on the crystal's structure and ground state.", "r²SCAN can choose the wrong magnetic order, or give one to a crystal that really has none."], "caution": "The crystal's structure or ground state is in some doubt; see the notes after the results.", "structure": {"cell": {"a": 7.368, "b": 3.668, "c": 8.228, "beta": 104.81}, "sites": [["Ca", "2e", 0.2023, 0.25, 0.2525], ["Cu", "2e", 0.0857, 0.25, 0.5904], ["Cr", "2e", 0.669, 0.25, 0.1559], ["S", "2e", 0.1151, 0.25, 0.8716], ["S", "2e", 0.554, 0.25, 0.8546], ["S", "2e", 0.7478, 0.25, 0.4676]], "relaxed_in": "r²SCAN", "starting_structure": "a calculated one from the Open Quantum Materials Database", "slab": {"atoms": 48, "thickness_A": 28.5, "surface_cell": {"a": 3.67, "b": 8.23, "gamma": 90.0}}}, "values": {"surface_energy_J_per_m2": 0.62, "ionisation_energy_eV": 4.88, "electron_affinity_eV": 4.18, "ionisation_energy_hse06_eV": 5.38, "electron_affinity_hse06_eV": 3.93, "gap_at_face_eV": 0.7, "tensile_surface_stress_averaged_over_directions_N_per_m": 0.7, "outer_atoms_move_out_from_slab_middle_A": {"Cu": -0.21}, "moment_within_spheres_of_topmost_atoms_μB": {"Cr": 2.77}, "their_moment_within_spheres_in_the_crystal_μB": {"Cr": 2.76}}, "ground_state": {"method": "r²SCAN", "program": "dft", "energy_above_hull_meV_per_atom": 61, "magnetic_order": "antiferromagnetic"}, "notes_on_the_results": {"notes": ["The cut breaks 13.3 Ca–S (2.94 Å) and 6.6 Cu–S (2.44 Å) bonds per nm², besides 6.6 Cu–Cu (2.49 Å) contacts, for the two new faces together.", "The remaining notes are on the crystal's structure and ground state.", "Without a U, the gap in r²SCAN of a compound with moments on an open d shell can be several times too narrow."]}, "run_times": {"this_property": ["The learned potential PET-OMat, first guess at the structure, which DFT may not use (24 atoms): 9 s on 4 vCPUs (Intel Xeon).", "The learned potential PET-OMat, screening and relaxations of candidate slabs, 3 runs (at most 96 atoms): from 35 s (1 face) to 2.9 min (13 faces) on 16 vCPUs, summing to 5.0 min.", "r²SCAN relaxation in a fixed cell, 6 runs (spin-polarised, cell with vacuum): from 51 s (48 atoms, 18 k-points, 5 steps) to 1.8 min (72 atoms, 12 k-points, 4 steps) on 16 vCPUs, summing to 7.5 min.", "r²SCAN single point, 11 runs (spin-polarised): from 17 s (24 atoms, 80 k-points) to 1.9 min (72 atoms, 16 k-points, cell with vacuum) on 16 vCPUs, summing to 11 min.", "r²SCAN single point (24 atoms, 10 k-points, spin-polarised, cell with vacuum): 61 s on 4 vCPUs (Intel Xeon).", "r²SCAN single point with band energies, 4 runs (spin-polarised): from 29 s (24 atoms, 48 k-points, bands at 1 k-point) to 14 min (48 atoms, 32 k-points, bands at 26 k-points, cell with vacuum) on 16 vCPUs (Intel Xeon), summing to 21 min.", "r²SCAN single point with band energies (24 atoms, 18 k-points, bands at 1 k-point, spin-polarised): 26 s on 4 vCPUs (Intel Xeon).", "HSE06 single point with band energies (24 atoms, 18 k-points, bands at 3 k-points, spin-polarised): 92 s on 16 vCPUs (Intel Xeon).", "HSE06 single point, 3 runs (spin-polarised, cell with vacuum): from 1.9 min (24 atoms, 10 k-points) to 30 min (48 atoms, 10 k-points) on 16 vCPUs (Intel Xeon), summing to 38 min.", "Together these used 23 vCPU-hours.", "These runs were for 3 cuts of its faces together."]}}